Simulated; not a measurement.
{"property": "capture of carriers at a defect's level", "host": "monoclinic ZrO₂", "formula": "ZrO2", "space_group": "P2_1/c", "defect": "Sn on a site of Zr", "symbol": "Sn_Zr", "level": "(-1/-2)", "series": ["Capture at the levels of Sn_Zr in monoclinic ZrO₂", "Capture at the (-1/-2) level of Sn_Zr in monoclinic ZrO₂, alone and with a neighbouring defect", "Capture at the (-1/-2) level of defects on a site of Zr in monoclinic ZrO₂", "Capture at the (-1/-2) level of Sn on a cation's site, in several hosts"], "method": "Every value is calculated by DFT, and not measured, in our plane-wave PAW DFT code. Each is under its method's name: the screened hybrid HSE06; DD-r²SCAN, which is r²SCAN with a share of 1/ε∞ = 0.206 of unscreened exact exchange; the middle-range hybrid HISS; or plain r²SCAN, whose gap is too narrow. The cell has 144 sites, on r²SCAN's lattice, with one mean-value k-point and smooth cutoffs centred on 510 eV (HSE06 and HISS) and 540 eV (DD-r²SCAN and r²SCAN). Each charge's start came from a search of many sites, shapes and spins in r²SCAN and HSE06. HSE06 relaxed those starts. To find two states that a downhill path joins, one charge's structure is then given the other charge and relaxed. Each method relaxed both states at those spins, and followed each along the line through the minima, with closed shells kept unpolarised. Lower electronic states were searched for at both minima's structures, and not at the other points. The points take a looser SCF tolerance than the default, which moved a test's energy by under 0.2 meV. Where the carrier leaves its orbital on the defect, the difference of the two curves is extended as a straight line. Levels have Kumagai and Oba's correction (Phys. Rev. B 89, 195205), and count from that method's own band edges. The ions beyond the cell are added, as a second vibration that a point charge displaces, to the relaxation energies, Huang–Rhys factors, light, barriers and cross-sections. Cross-sections follow Alkauskas, Yan and Van de Walle (Phys. Rev. B 90, 075202), on each method's anharmonic curves. All take HSE06's electron–phonon coupling with the bands within 26 meV of the edge, uncorrected for the cell's charge, and a point charge's Sommerfeld factor at HSE06's harmonic mean mass. That analysis is by our own code. There is no spin–orbit coupling, dispersion term, vibrational entropy or narrowing of the gap by vibrations.", "lab_check": {"result": "This kind missed most of the marks that were set before it was compared with measurements. Only its levels passed. The figures are HSE06's, mostly for Si, Ge and GaN, and no gate oxide or silicon nitride was checked.", "levels": "Passed in HSE06 and DD-r²SCAN, and missed in the other two. 55 of 57 were found, and missed by 0.13 eV on average (10% of the gap), and by up to 0.67. DD-r²SCAN's missed by 0.13, HISS's by 0.18 and r²SCAN's by 0.28. Differences within a host missed by 0.14 eV, which is 90% of their mean size, though those over 0.2 eV had the right sign in 93% of pairs. The only three in oxides (Ga₂O₃ and ZnO) were all about 0.4 eV too shallow (34 to 71% of their depth). HSE06's gaps of GaN and AlN are 8% too narrow, and the other hybrids' 5 to 16% too wide. Oxides' gaps may be further off.", "relaxation_energies": "Missed. 20 were too large by 0.17 eV on average (53% of the measured mean), as an offset and not a factor, and the other hybrids' were larger still. In GaN about 0.07 eV of that comes from how the measured ones are defined. Changes within a host were good to 28%, and those over 0.1 eV had the right sign in 96% of pairs. Ten phonon energies were 37% too low, largely as they leave out the ions beyond the cell.", "light": "Missed. All 16 energies were too low, by 0.45 eV on average (17%; DD-r²SCAN's missed by 12% and HISS's by 11%) and by up to 1.3 in ZnO, though changes over 0.2 eV within a host all had the right sign. Ten widths in GaN were within 11% on average, but their order was unreliable.", "cross_sections": "Missed badly. 30 of 44 got a value. The 16 that release under three times their relaxation energy were off by a median factor of 10, and by up to 10⁵. The other 14 were off by a median factor of about 6,000, and by up to 10¹⁰ or more, nearly all too low, as were all 7 at attractive centres.", "barriers": "Missed. The cross-sections' own had a value for only 11, which missed by 0.02 eV on average, or as much as their size. Of the 16 classical barriers on the curves, 8 were under 0.1 eV, and the rest were 0.12 to 2.3 eV. So a high barrier or a small cross-section here doesn't show that the real capture is slow."}, "known_error": "A random sample, of 69 levels of 25 defects, was repeated in HSE06 in a cell about twice as large, at one k-point. In gaps over 2 eV the levels moved by 0.3% of the gap on average, the relaxation energies by 1.5% of their mean and the barriers by 5% of theirs. In narrower gaps those were 1.3%, 7% and 27%, the last mostly in a few cases. Cross-sections typically moved under twofold, but at worst by over 10⁵ (in Ge). By the later, fuller set of those repeats, about one in nine distances between the minima, and one in seven Huang–Rhys factors, moved by 10% or more. Searching 26 crossings in all coordinates changed their barriers by about 20% of their mean, and lowered 5 by over 0.1 eV. In a small cell, VASP's HSE06 repeated 172 sums of the two relaxation energies to 0.3% of their mean in the wider gaps, and to 0.5% in the narrower. In one more it ended in another electronic state, and was 55% higher. A barrier that rests on an extended curve is rough. Searching 47 defects again, with three times the random moves, found a state that was over 0.1 eV lower at 5 of their 154 stable charges (3%), all in oxides.", "definitions": "Q is the mass-weighted distance along the straight line from the higher charge's minimum (x = 0) to the lower's (x = 1). A charge's relaxation energy is its energy at the other's structure above its own minimum. Its phonon energy is from the cell's curvature along Q about that minimum, and its Huang–Rhys factor counts the phonons in its relaxation. A barrier on the curves is the least classical energy at which the two states meet, with the carrier at its band's edge. Tunnelling or a crossing off the line can make a real activation energy far lower, and a repulsive centre's field adds to it. Marcus's is (released − λ)²/4λ, for the mean relaxation energy λ, where the two are within twofold. A capture is inverted if it releases more than the final charge's relaxation energy. Light's energies are vertical ones, between the level and that band's edge. They're given where they lie in the gap and both charges keep the carrier on the defect, and don't show that it glows. A width is at half height, for a Gaussian. It takes one vibration along the line for all those in the cell, and so is narrower than they would give wherever soft and stiff ones both take part. A cross-section is for direct capture by many phonons alone, into one final structure, and is the coefficient over √(3kT/m), with the density-of-states mass. It leaves out capture through excited or hydrogen-like states, other vibrations, Auger capture and light, so a real one can be far larger. The carrier is taken to be in its band, though many oxides trap holes by themselves. A host's atom between the sites, with an empty site beside it, has sometimes just swung aside by about 1 Å, with its bonds whole. A small v is a vacancy.", "notes_with_values_in_HSE06_unless_they_name_another_method": ["In this host HSE06 traps a hole with no defect, about 0.18 eV from its band's edge. So a defect binds one only by as much as its level is deeper than that.", "Some of these results are doubtful; see the notes after them."], "band_gap_eV": {"HSE06": 5.29, "DD-r²SCAN": 6.01, "HISS": 6.14, "r²SCAN": 4.15}, "level_above_valence_band_eV": {"HSE06": 4.11, "DD-r²SCAN": 4.61, "HISS": 4.81, "r²SCAN": 3.49}, "distance_between_the_minima_u½Å": {"HSE06": 1.97, "DD-r²SCAN": 2.08, "HISS": 2.04, "r²SCAN": 2.04}, "longest_move_of_an_atom_Å": {"HSE06": 0.19, "DD-r²SCAN": 0.2, "HISS": 0.2, "r²SCAN": 0.19}, "part_of_each_relaxation_energy_from_ions_beyond_the_cell_eV": 0.27, "states": [{"charge": -1, "net_spin_μB": 1, "structure_in_HSE06": "One Sn lies on a 7-fold site of Zr, with 7 O at 2.07 to 2.52 Å.", "relaxation_energy_eV": {"HSE06": 1.14, "DD-r²SCAN": 1.19, "HISS": 1.26, "r²SCAN": 1.05}, "phonon_energy_meV": {"HSE06": 44, "DD-r²SCAN": 43, "HISS": 45, "r²SCAN": 38}, "Huang_Rhys_factor": {"HSE06": 23.0, "DD-r²SCAN": 25.0, "HISS": 25.0, "r²SCAN": 24.0}}, {"charge": -2, "net_spin_μB": 0, "structure_in_HSE06": "One Sn lies on a 7-fold site of Zr, with 7 O at 2.14 to 2.62 Å.", "relaxation_energy_eV": {"HSE06": 1.03, "DD-r²SCAN": 1.07, "HISS": 1.16, "r²SCAN": 0.86}, "phonon_energy_meV": {"HSE06": 42, "DD-r²SCAN": 41, "HISS": 43, "r²SCAN": 38}, "Huang_Rhys_factor": {"HSE06": 21.0, "DD-r²SCAN": 23.0, "HISS": 24.0, "r²SCAN": 18.0}}], "electron_capture": {"reaction": "Sn_Zr(-1) + e⁻ → Sn_Zr(-2)", "centre": "repulsive", "energy_released_eV": {"HSE06": 1.18, "DD-r²SCAN": 1.4, "HISS": 1.33, "r²SCAN": 0.66}, "barrier_rests_on_an_extended_curve_in": "DD-r²SCAN and HISS", "barrier_on_the_curves_eV": {"HSE06": 0.01, "DD-r²SCAN": 0.03, "HISS": 0.01, "r²SCAN": 0.02}, "Marcus's_barrier_eV": {"HSE06": 0.0, "DD-r²SCAN": 0.02, "HISS": 0.0, "r²SCAN": 0.02}, "emitted_light_eV": {"HSE06": 0.15, "DD-r²SCAN": 0.33, "HISS": 0.17}, "absorbed_light_that_frees_the_carrier_eV": {"HSE06": 2.32, "DD-r²SCAN": 2.59, "HISS": 2.59, "r²SCAN": 1.71}, "direct_multiphonon_cross_section_at_300_K_cm²": {"HSE06": 5.4e-16, "DD-r²SCAN": 3.3e-16, "HISS": 5.3e-16, "r²SCAN": 4.3e-16}, "its_range_among_the_hybrids_in_decades": 0.2, "in_HSE06": {"coupling_eV_per_u½Å": 0.056, "coupling_taken_at": "Sn_Zr(-2)", "Sommerfeld_factor_at_300_K": 0.012, "coefficient_at_300_K_cm³_per_s": 3.6e-09, "cross_section_cm²": {"150 K": 1.5e-16, "450 K": 9.1e-16}, "its_activation_energy_near_300_K_eV": 0.04}}, "hole_capture": {"reaction": "Sn_Zr(-2) + h⁺ → Sn_Zr(-1)", "centre": "attractive", "energy_released_eV": {"HSE06": 4.11, "DD-r²SCAN": 4.61, "HISS": 4.81, "r²SCAN": 3.49}, "barrier_on_the_curves_eV": {"DD-r²SCAN": "over 2.5", "HISS": "over 2.5"}, "Marcus's_barrier_eV": {"HSE06": 2.11, "DD-r²SCAN": "over 2.5", "HISS": "over 2.5", "r²SCAN": 1.68}, "emitted_light_eV": {"HSE06": 2.97, "DD-r²SCAN": 3.42, "HISS": 3.55, "r²SCAN": 2.44}, "its_width_at_0_K_eV": {"HSE06": 0.58, "DD-r²SCAN": 0.58, "HISS": 0.6, "r²SCAN": 0.55}, "absorbed_light_that_frees_the_carrier_eV": {"HSE06": 5.14, "DD-r²SCAN": 5.68, "HISS": 5.97}, "doubts_on_the_cross_section": "In HSE06 the capture releases over three times its relaxation energy, where one vibration gives far too little, and other routes usually take over. An attractive centre often captures much faster through its hydrogen-like states.", "direct_multiphonon_cross_section_at_300_K_cm²": {"HSE06": "under 1e-24", "DD-r²SCAN": "under 1e-24", "HISS": "under 1e-24", "r²SCAN": "under 1e-24"}, "in_HSE06": {"coupling_eV_per_u½Å": 0.0002, "coupling_taken_at": "Sn_Zr(-1)", "Sommerfeld_factor_at_300_K": 26.0}}, "agreement_between_methods": {"the_level_lies": {"in the gap's upper half": "HSE06, DD-r²SCAN, HISS and r²SCAN"}, "the_lower_barrier_on_the_curves_is": {"the electron's": "HSE06, DD-r²SCAN, HISS and r²SCAN"}, "the_electron's_capture_is": {"inverted": "HSE06, DD-r²SCAN and HISS", "not inverted": "r²SCAN"}, "the_hole's_capture_is": {"inverted": "HSE06, DD-r²SCAN, HISS and r²SCAN"}, "range_of_λ_among_the_hybrids_as_percent_of_its_mean": 11}, "atoms_in_HSE06": {"orbital_that_takes_the_carrier": "By Löwdin's projections at x = 0.5 and one k-point, which can make like atoms differ, it has 48% on Sn1 (mostly s) and 5% on O4 (mostly p), and 2% on the half of the atoms that is furthest from the defect.", "bonds_and_near_distances_that_change_most_Å_from_-1_to_-2": ["O5–Sn1 2.335 → 2.547", "O6–Sn1 2.374 → 2.566", "O4–Sn1 2.329 → 2.509", "O3–Sn1 2.151 → 2.248", "O7–Sn1 2.524 → 2.620", "Zr1–O4 2.191 → 2.099"], "columns": "atom | place at x = 0, in Å from the defect's middle | move to x = 1, in Å | moments at x = 0 and 1, in μB | Bader charges likewise", "nearest_atoms": ["Sn1 | 0.00 0.00 0.00 | -0.04 -0.01 0.04 | 0.39 0.00 | 2.10 1.56", "O1 | -1.73 -1.10 -0.29 | -0.13 0.02 -0.01 | 0.06 0.00 | -1.33 -1.34", "O2 | -1.11 1.59 0.81 | -0.02 0.10 0.01 | 0.06 0.00 | -1.33 -1.33", "O3 | -0.70 0.72 -1.90 | -0.02 0.02 -0.07 | 0.04 0.00 | -1.34 -1.34", "O4 | 0.83 -1.53 1.54 | 0.09 -0.12 0.12 | 0.08 0.00 | -1.36 -1.36", "O5 | 1.73 1.21 -1.00 | 0.11 0.08 -0.09 | 0.05 0.00 | -1.38 -1.38", "O6 | 1.26 -1.60 -1.21 | 0.12 -0.10 -0.05 | 0.04 0.00 | -1.37 -1.36", "O7 | 1.31 1.17 1.81 | 0.04 0.05 0.07 | 0.04 0.00 | -1.37 -1.38", "Zr1 | -0.32 -3.01 2.68 | 0.01 0.00 0.01 | 0.01 0.00 | 2.73 2.72"]}, "curves_in_HSE06": {"columns": "x | Q in u½Å | the cell's energy in eV above its own minimum, of Sn_Zr(-1) | of Sn_Zr(-2). Brackets mark a point that the curve leaves out, as one charge's electrons are changing their state there or before it, and a dash one that wasn't obtained.", "points": ["-2.04 | -4.02 | (2.835) | –", "-1.60 | -3.14 | (1.456) | –", "-0.85 | -1.68 | 0.525 | (1.895)", "-0.40 | -0.78 | 0.133 | 1.331", "0.00 | 0.00 | 0.000 | 0.760", "0.25 | 0.49 | 0.056 | 0.445", "0.50 | 0.98 | 0.222 | 0.202", "0.75 | 1.48 | 0.495 | 0.051", "1.00 | 1.97 | 0.869 | 0.000", "1.41 | 2.78 | 1.687 | 0.140", "1.86 | 3.65 | 2.806 | 0.593", "2.84 | 5.58 | 5.943 | 2.581"]}, "host_crystal": {"primitive_cell_Å": ["5.1534 0.0000 -0.0098", "0.0000 5.2249 0.0000", "-0.8617 0.0000 5.2606"], "supercell_matrix": [[-1, -2, -1], [1, -2, 1], [-2, 1, 1]], "nearest_image_Å": 12.5, "means_over_directions_in_r²SCAN": {"optical_permittivity": 4.86, "static_permittivity": 20.1, "mean_longitudinal_optical_phonon_meV": 87}, "masses_of_one_band_and_valley_in_HSE06": {"electron": {"density_of_states": 3.1, "harmonic_mean": 1.4}, "hole": {"density_of_states": 3.3, "harmonic_mean": 2.6}}}, "notes_on_the_results": {"notes_with_values_in_HSE06_unless_they_name_another_method": ["Sn_Zr(-1) is never the lowest charge (a negative U), by at least 0.26 eV: 0 and -2 are equal at 4.37 eV from the valence band's edge."]}, "run_times": ["HSE06 relaxation and search for lower electronic states in our DFT code, 3 runs (144 atoms): 23 to 25 s each on one H100.", "HSE06 in our DFT code: both charges' relaxations, the points of both curves, and the searches for lower electronic states (144 atoms): 165 s on one H100.", "HSE06 relaxation of the perfect supercell, and band edges in the primitive cell, in our DFT code (144 atoms): 16 s on one H200.", "HSE06 electron–phonon couplings with the band edges in our DFT code (144 atoms): 130 s on one H100.", "DD-r²SCAN in our DFT code: both charges' relaxations, the points of both curves, and the searches for lower electronic states (144 atoms): 201 s on one H100.", "DD-r²SCAN relaxation of the perfect supercell, and band edges in the primitive cell, in our DFT code (144 atoms): 24 s on one H200.", "HISS in our DFT code: both charges' relaxations, the points of both curves, and the searches for lower electronic states (144 atoms): 206 s on one H100.", "HISS relaxation of the perfect supercell, and band edges in the primitive cell, in our DFT code (144 atoms): 33 s on one H200.", "r²SCAN in our DFT code: both charges' relaxations, the points of both curves, and the searches for lower electronic states (144 atoms): 661 s on 32 vCPUs (AMD EPYC 9755).", "r²SCAN relaxation of the perfect supercell, and band edges in the primitive cell, in our DFT code (144 atoms): 12 s on 32 vCPUs (AMD EPYC)."]}